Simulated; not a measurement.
{"material": "amorphous Ti₀.₆La₀.₄O₁.₈ on 4H-SiC", "family": "amorphous insulators on GaN and silicon carbide", "design": {"channel": "4H-SiC", "host": "Ti", "guest": "La", "share": 0.4, "nitrogen": 0}, "what": "one cell of amorphous Ti₀.₆La₀.₄O₁.₈", "formula": "La14Ti21O63", "method": "Quenched from the melt with the learned potential PET-MAD, which also gave the vibrations, and relaxed with its cell in r²SCAN (our DFT code). The gap with vibrations is from one snapshot, so its difference from the gap at rest is noisy. A gap is at Γ. It passes over one filled level for every 20 anions, and up to as many empty ones that are spread over fewer than ten atoms. The optical permittivity is from r²SCAN in VASP.", "check_against_measurements": {"summary": "Barriers for holes were compared with 18 photoemission values from three groups, mostly of simple oxides on GaN. A change of insulator within one group's values was 0.63 eV off, against 1.03 eV for predicting no change, but among the metal oxides alone it was hardly better than predicting no change. Barriers for electrons failed the same check (1.6 eV off, no better than no change), and oxynitrides, the interface's own dipole and the other properties are unchecked.", "properties": {"barrier for holes": {"bar": "missed, with an error in a change of 0.63 eV, where 0.5 was allowed and predicting no change gives 1.03", "least_change_taken_as_resolved": "0.65 eV"}}, "failed": {"barrier for electrons": "an error in a change of 1.63 eV, against a bar of 0.50 and 1.60 for predicting no change"}}, "known_limit": "Against 12 measured cases on GaN and SiC, ten of this method's conduction edges were within about 0.8 eV, as often high as low. MgO's was about 3 eV too low, and that of an oxide of Al and Ti 1.5 eV too high. So a change in the barrier for electrons between insulators was no better than predicting none.", "caveats": ["By our own rule, a cell is partly crystallised if its cations' strongest Bragg peak is over half a perfect crystal's. Glassy ones have 0.15 to 0.4 of it, and some lie between.", "The hybrid's gaps of these glasses can miss those of real films by about 2 eV either way. Silica's is 9.9 eV against a measured 8.9 (Afanas'ev and Stesmans, 2000), and MgO's barriers on GaN are 2.3 eV for holes and 0.1 for electrons, against a measured 1.2 and 2.8 (Supardan and colleagues, 2019)."], "quench_ps": 13.8, "partly_crystallised": false, "density_g_cm3": 4.643, "optical_permittivity_zz": 4.261, "gap_ev": {"r2scan": 3.56, "hse06": 4.769, "dielectric_dependent_pbe0": 5.389, "dielectric_dependent_pbe0_with_vibrations": 5.055}, "cations": {"La": {"anions_around": 7.214, "median_bond_angstrom": 2.515}, "Ti": {"anions_around": 5.19, "median_bond_angstrom": 1.916}}, "largest_force_left_ev_angstrom": 0.06, "structure_from_learned_potential": {"lattice_angstrom": [[11.29, 0.0, 0.0], [0.0, 11.29, 0.0], [0.0, 0.0, 11.29]], "sites_fractional": [["O", 0.3734, 0.3313, 0.3688], ["La", 0.762, 0.6807, 0.4611], ["Ti", 0.4075, 0.0518, 0.3612], ["La", 0.6605, 0.4128, 0.7109], ["O", 0.7337, 0.1205, 0.8941], ["O", 0.9098, 0.7772, 0.6404], ["O", 0.0618, 0.6465, 0.4726], ["La", 0.6182, 0.939, 0.8623], ["La", 0.9154, 0.2748, 0.4648], ["Ti", 0.1769, 0.8671, 0.2874], ["O", 0.2011, 0.5617, 0.2264], ["O", 0.7502, 0.2328, 0.6419], ["Ti", 0.4255, 0.7579, 0.4806], ["Ti", 0.5304, 0.4528, 0.377], ["O", 0.766, 0.7819, 0.8653], ["O", 0.6544, 0.5347, 0.3329], ["O", 0.4239, 0.1354, 0.502], ["O", 0.1574, 0.5688, 0.6838], ["Ti", 0.6673, 0.1797, 0.266], ["O", 0.9878, 0.1986, 0.7685], ["Ti", 0.3802, 0.3154, 0.8499], ["La", 0.1405, 0.7764, 0.6588], ["O", 0.48, 0.4577, 0.8297], ["O", 0.9943, 0.5301, 0.1406], ["O", 0.2465, 0.8519, 0.1369], ["Ti", 0.8728, 0.9445, 0.3242], ["O", 0.8131, 0.8082, 0.2695], ["O", 0.7779, 0.0017, 0.6969], ["O", 0.1269, 0.8506, 0.8562], ["Ti", 0.8475, 0.6878, 0.768], ["O", 0.7235, 0.2197, 0.4075], ["O", 0.5511, 0.436, 0.5342], ["Ti", 0.3614, 0.1192, 0.0277], ["O", 0.2879, 0.7571, 0.3562], ["O", 0.0532, 0.3202, 0.0271], ["O", 0.2314, 0.0808, 0.6435], ["La", 0.8039, 0.4307, 0.1805], ["O", 0.7273, 0.2266, 0.1148], ["O", 0.9451, 0.0589, 0.4856], ["O", 0.9283, 0.2882, 0.267], ["O", 0.1298, 0.1954, 0.4319], ["Ti", 0.0892, 0.5038, 0.5483], ["O", 0.9618, 0.6207, 0.8566], ["O", 0.4126, 0.5815, 0.4156], ["O", 0.2106, 0.0921, 0.0421], ["La", 0.4932, 0.5604, 0.0138], ["O", 0.4252, 0.4828, 0.1987], ["O", 0.2172, 0.32, 0.2121], ["La", 0.7444, 0.7506, 0.0796], ["O", 0.2576, 0.0169, 0.3154], ["O", 0.9505, 0.0731, 0.0168], ["Ti", 0.0364, 0.5991, 0.3065], ["O", 0.3969, 0.2988, 0.0218], ["O", 0.7129, 0.9514, 0.047], ["O", 0.4373, 0.9772, 0.0004], ["O", 0.0382, 0.9749, 0.6652], ["O", 0.2497, 0.3699, 0.7944], ["O", 0.3432, 0.1456, 0.8524], ["La", 0.0602, 0.1537, 0.1827], ["O", 0.9683, 0.4255, 0.6122], ["O", 0.3288, 0.7175, 0.9587], ["O", 0.2309, 0.4045, 0.5384], ["O", 0.0288, 0.9627, 0.2744], ["O", 0.8176, 0.3493, 0.837], ["Ti", 0.3985, 0.8192, 0.0536], ["Ti", 0.8872, 0.9407, 0.6054], ["Ti", 0.3968, 0.3129, 0.2049], ["Ti", 0.3425, 0.6222, 0.2703], ["O", 0.5534, 0.771, 0.9908], ["La", 0.0377, 0.4164, 0.8306], ["Ti", 0.7945, 0.0887, 0.0475], ["O", 0.1444, 0.8991, 0.4765], ["La", 0.6372, 0.0656, 0.5329], ["O", 0.456, 0.2728, 0.7024], ["La", 0.1222, 0.7169, 0.0114], ["O", 0.5752, 0.7313, 0.5169], ["La", 0.3651, 0.5111, 0.6443], ["O", 0.0621, 0.745, 0.241], ["O", 0.8822, 0.5644, 0.3335], ["Ti", 0.8282, 0.1998, 0.7817], ["O", 0.5052, 0.0217, 0.6961], ["O", 0.4051, 0.1473, 0.192], ["O", 0.5667, 0.3182, 0.2602], ["O", 0.8091, 0.0611, 0.2375], ["O", 0.4413, 0.7128, 0.1771], ["O", 0.0792, 0.4351, 0.3845], ["Ti", 0.127, 0.4368, 0.1076], ["O", 0.1792, 0.5158, 0.9817], ["O", 0.7857, 0.9075, 0.4733], ["O", 0.7541, 0.5925, 0.6777], ["Ti", 0.389, 0.1266, 0.6682], ["Ti", 0.2087, 0.3312, 0.3923], ["La", 0.1175, 0.0563, 0.8518], ["O", 0.3445, 0.7249, 0.6141], ["O", 0.6887, 0.5563, 0.0561], ["O", 0.5744, 0.0604, 0.3193], ["O", 0.4443, 0.9163, 0.4387], ["Ti", 0.1157, 0.0434, 0.526]]}, "structure_after_r2scan": {"lattice_angstrom": [[11.2, -0.283, 0.149], [-0.283, 11.521, 0.145], [0.149, 0.145, 10.981]], "sites_fractional": [["O", 0.3657, 0.3214, 0.3718], ["La", 0.7668, 0.6634, 0.4734], ["Ti", 0.4155, 0.064, 0.3563], ["La", 0.6646, 0.4126, 0.716], ["O", 0.7368, 0.1083, 0.8976], ["O", 0.9193, 0.777, 0.6612], ["O", 0.0111, 0.6341, 0.4693], ["La", 0.6313, 0.9311, 0.8599], ["La", 0.902, 0.2554, 0.4877], ["Ti", 0.1737, 0.8577, 0.2997], ["O", 0.2042, 0.5568, 0.2339], ["O", 0.7674, 0.2486, 0.6712], ["Ti", 0.4275, 0.7618, 0.4799], ["Ti", 0.5521, 0.4797, 0.3628], ["O", 0.7768, 0.7747, 0.8968], ["O", 0.6352, 0.5981, 0.3036], ["O", 0.4532, 0.1336, 0.4971], ["O", 0.1494, 0.5712, 0.6758], ["Ti", 0.6933, 0.2009, 0.2873], ["O", 0.9952, 0.2159, 0.7771], ["Ti", 0.3817, 0.3107, 0.8398], ["La", 0.1412, 0.7816, 0.6758], ["O", 0.4727, 0.4626, 0.814], ["O", 0.0043, 0.5419, 0.1256], ["O", 0.2602, 0.8618, 0.1523], ["Ti", 0.8911, 0.9369, 0.3158], ["O", 0.8327, 0.8124, 0.2449], ["O", 0.7741, 0.9803, 0.6813], ["O", 0.1206, 0.8622, 0.8662], ["Ti", 0.8514, 0.6878, 0.7921], ["O", 0.7246, 0.1628, 0.4472], ["O", 0.6173, 0.4702, 0.5118], ["Ti", 0.3638, 0.1198, 0.0264], ["O", 0.2898, 0.7441, 0.3658], ["O", 0.0295, 0.3339, 0.0494], ["O", 0.2472, 0.0776, 0.6246], ["La", 0.8091, 0.4157, 0.1083], ["O", 0.7204, 0.2121, 0.1107], ["O", 0.9623, 0.0464, 0.4717], ["O", 0.8347, 0.3019, 0.2915], ["O", 0.1197, 0.2066, 0.4239], ["Ti", 0.071, 0.5065, 0.541], ["O", 0.9766, 0.6223, 0.8655], ["O", 0.4224, 0.582, 0.4257], ["O", 0.2079, 0.0962, 0.0445], ["La", 0.4653, 0.5637, 0.9962], ["O", 0.4287, 0.4829, 0.2025], ["O", 0.2174, 0.3243, 0.2038], ["La", 0.6947, 0.735, 0.1149], ["O", 0.2465, 0.0283, 0.358], ["O", 0.9484, 0.0838, 0.0128], ["Ti", 0.0103, 0.5868, 0.2987], ["O", 0.4066, 0.2963, 0.0136], ["O", 0.7017, 0.9407, 0.0623], ["O", 0.4374, 0.9828, 0.998], ["O", 0.0479, 0.9797, 0.6633], ["O", 0.2492, 0.3617, 0.7818], ["O", 0.3421, 0.1445, 0.8466], ["La", 0.0572, 0.1549, 0.1769], ["O", 0.9575, 0.4219, 0.6204], ["O", 0.3097, 0.7266, 0.9589], ["O", 0.2188, 0.4268, 0.5184], ["O", 0.0463, 0.9585, 0.2545], ["O", 0.8225, 0.36, 0.878], ["Ti", 0.394, 0.8243, 0.0484], ["Ti", 0.8998, 0.9322, 0.6027], ["Ti", 0.4106, 0.316, 0.2122], ["Ti", 0.3459, 0.6211, 0.2773], ["O", 0.5366, 0.7697, 0.9697], ["La", 0.048, 0.4246, 0.8304], ["Ti", 0.7885, 0.0751, 0.0612], ["O", 0.1279, 0.8768, 0.4768], ["La", 0.6271, 0.988, 0.5104], ["O", 0.4725, 0.2718, 0.6994], ["La", 0.1089, 0.7249, 0.0225], ["O", 0.5856, 0.7626, 0.5087], ["La", 0.3513, 0.5183, 0.6412], ["O", 0.0699, 0.7392, 0.2492], ["O", 0.8554, 0.5668, 0.3003], ["Ti", 0.8363, 0.2169, 0.8122], ["O", 0.5039, 0.0088, 0.6974], ["O", 0.3973, 0.1521, 0.1952], ["O", 0.5806, 0.3308, 0.2718], ["O", 0.8331, 0.0655, 0.2415], ["O", 0.444, 0.7145, 0.1734], ["O", 0.051, 0.4304, 0.3734], ["Ti", 0.1358, 0.4441, 0.1107], ["O", 0.2029, 0.5086, 0.9788], ["O", 0.8126, 0.8765, 0.4659], ["O", 0.7536, 0.5968, 0.6978], ["Ti", 0.4062, 0.1217, 0.6631], ["Ti", 0.1977, 0.3403, 0.3802], ["La", 0.1185, 0.0639, 0.8443], ["O", 0.3506, 0.7274, 0.6224], ["O", 0.666, 0.5437, 0.0366], ["O", 0.5764, 0.0674, 0.302], ["O", 0.4359, 0.9164, 0.4307], ["Ti", 0.1362, 0.0374, 0.5007]]}, "run_times": ["r²SCAN and HSE06 on the channel's crystal in our DFT code (8 atoms): 8 s on 16 vCPUs (Intel Xeon).", "melt, quench and vibrations of the glass with PET-MAD, 6 runs (98 atoms): 758 to 932 s each on 4 vCPUs (Intel Xeon).", "r²SCAN relaxation of the glass in our DFT code, 6 runs (98 atoms): 260 to 879 s each on 16 vCPUs (AMD EPYC, Intel Xeon).", "levels of the glass in our DFT code, once with HSE06 and twice with dielectric-dependent PBE0, 6 runs (98 atoms): 252 to 942 s each on 16 vCPUs (AMD EPYC, Intel Xeon).", "melt and quench of the insulator on the channel with PET-MAD, 10 runs (278 atoms): 784 to 2,990 s each on 16 vCPUs (AMD EPYC, Intel Xeon).", "r²SCAN relaxation of the stack in our DFT code, 10 runs (374 atoms): 285 to 459 s each on 16 vCPUs (Intel Xeon)."]}